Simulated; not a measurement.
{"formula": "Y8CP3Te4", "space_group": "R-3m", "property": "relaxed structure and formation energy", "method": {"name": "r²SCAN+rVV10", "program": "dft"}, "notes": ["A learned potential took the relaxation's first steps, and DFT finished it. No distortion of lower symmetry was looked for, except any that an order of spins or orbitals brings, so the crystal may be unstable against one.", "The values with spin–orbit coupling rest on a further run, with no atom moved. All the others leave it out.", "The hull is built from a list of measured and predicted phases of these elements, in the same method. Most of those were relaxed by a learned potential and then loosely by DFT, which in a few left the potential's cell as it was.", "In our tests the cohesive energies of 22 transition metals missed by 0.4 eV per atom on average, and a compound carries its elements' errors in proportion.", "The states at the Fermi level are averaged over about 0.1 eV.", "A label such as Y1 counts that element's sites, in the structure's order.", "Our list of phases has no other structure of this formula, so none was compared."], "structure": {"cell": {"a": 8.106, "c": 20.963}, "sites": [["Y", "6c", 0, 0, 0.2628], ["Y", "18h", 0.1561, 0.8439, 0.0674], ["C", "3a", 0, 0, 0], ["P", "9e", 0.5, 0, 0], ["Te", "3b", 0, 0, 0.5], ["Te", "9d", 0.5, 0, 0.5]], "relaxed_in": "r²SCAN+rVV10", "before_relaxation": {"source": "a calculated one from the Alexandria database", "space_group": "R-3m", "cell": {"a": 8.138, "c": 21.082}, "sites": [["Y", "6c", 0, 0, 0.263], ["Y", "18h", 0.156, 0.844, 0.0672], ["C", "3a", 0, 0, 0], ["P", "9e", 0.5, 0, 0], ["Te", "3b", 0, 0, 0.5], ["Te", "9d", 0.5, 0, 0.5]]}}, "values": {"formation_energy_eV_per_atom": -1.639, "energy_above_hull_meV_per_atom": 19, "cohesive_energy_eV_per_atom": 5.58, "band_gap_eV": 0.0, "states_at_fermi_level_per_eV_per_atom": 0.35, "unenhanced_sommerfeld_coefficient_mJ_per_K2_per_mol_of_atoms": 0.83, "density_g_per_cm3": 5.54, "volume_Å3_per_atom": 24.85, "magnetic_order": "none", "formation_energy_with_spin_orbit_eV_per_atom": -1.635, "band_gap_with_spin_orbit_eV": 0.0, "states_at_fermi_level_with_spin_orbit_per_eV_per_atom": 0.35, "dimensions_of_bonding": 3, "is_polar": false, "nearest_neighbours_Å": {"Y–C": 2.61, "Y–P": 2.77, "Y–Te": 3.08}, "neighbours": {"Y1": "3 P at 2.77 Å and 3 Te at 3.09 Å [YP₃Te₃ octahedron, angles 82 to 94°]", "Y2": "1 C at 2.61 Å, 2 P at 2.80 Å, 3 Te (2 at 3.08 and 1 at 3.24 Å) and 2 Y at 3.58 Å [YCP₂Te₃ octahedron, angles 80 to 97°]", "C": "6 Y at 2.61 Å", "P": "6 Y (2 at 2.77 and 4 at 2.80 Å)", "Te1": "6 Y at 3.24 Å", "Te2": "6 Y (4 at 3.08 and 2 at 3.09 Å)"}, "lowest_mixture_of_other_formulas": [{"formula": "Y2PTe", "space_group": "P6_3/mmc", "share_of_atoms": 0.75, "formation_energy_eV_per_atom": -1.838, "structure_is_by_analogy": true}, {"formula": "Y2CTe", "space_group": "P6_3/mmc", "share_of_atoms": 0.25, "formation_energy_eV_per_atom": -1.118, "structure_is_from": "OQMD"}], "energy_above_that_mixture_meV_per_atom": 19}, "notes_on_the_results": {"notes": ["Through its 3 P and 3 Te, Y1 shares edges with 12 Y, and corners with 6 Y (Y–P/Te–Y 180°). Through its 1 C, 2 P and 3 Te, Y2 shares edges with 12 Y, and corners with 6 Y (Y–C/P/Te–Y 180°).", "The formation energy is relative to hcp Y (ferromagnetic in r²SCAN+rVV10, unlike the real metal; the moments lower that metal by about 40 meV per Y atom), graphite, black P (measured enthalpies usually start from red P or else from white P, which lies higher) and trigonal Te.", "No lower state came from starting with parallel spins."], "on_the_method": {"known_error": "On compounds with a large volume per atom in our tests, it missed measured formation enthalpies by 0.06 eV per atom and volumes by 1.7% on average. Its competing phases and elements may have used any of our builds. Put on one zero, their energies agreed within 0.13 meV per atom in nine of ten, but about one magnetic run in fifty ended in another state."}}, "run_times": {"relaxation_and_ground_state": ["The learned potential PET-MAD, first guess at the structure, which DFT may not use (16 atoms): 15 s on 4 vCPUs (AMD EPYC).", "r²SCAN+rVV10 single point, 2 runs (16 atoms): 14 s (3×3×3 k-mesh, spin-polarised) and 14 s (108 k-points, light settings) on 4 vCPUs (AMD EPYC).", "r²SCAN+rVV10 single point, 3 runs (16 atoms): from 9 s (108 k-points, spin-polarised, light settings) to 12 s (8×8×8 k-mesh) on 16 vCPUs (AMD EPYC), summing to 31 s.", "r²SCAN+rVV10 relaxation (16 atoms, 100 k-points, 6 steps): 12 s on 16 vCPUs (AMD EPYC).", "r²SCAN+rVV10 single point with band energies (16 atoms, 5×5×5 k-mesh, bands at 65 k-points): 14 s on 16 vCPUs (AMD EPYC).", "r²SCAN+rVV10 single point with density of states (16 atoms, 4×4×4 k-mesh, 8×8×8 k-mesh for the density of states): 14 s on 16 vCPUs (AMD EPYC).", "r²SCAN+rVV10+SOC single point with density of states (16 atoms, 4×4×4 k-mesh, 8×8×8 k-mesh for the density of states): 44 s on 16 vCPUs (AMD EPYC).", "Together these used 34 vCPU-minutes."]}}